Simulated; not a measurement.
{"formula": "Sc11Nb3O24", "space_group": "P1", "property": "point defect", "of": {"defect": "N on O's site", "site": ["O", "1a", 0.588, 0.6626, 0.6169]}, "method": {"name": "HSE06 supercell at one k-point, with the atoms held where r²SCAN left them after a search in PBEsol, and corrected for its size", "program": "VASP 6.6.1, with our DFT code for the band gap and the permittivities, and pydefect 0.10.1 for the correction"}, "notes": ["Charges from +3 to −1 were calculated, in a supercell of 114 atoms whose images lie 9.3 Å apart. There, at one mean-value k-point, away from Γ, VASP relaxed 17 defect structures with PBEsol, and then, with r²SCAN, the best at each charge that the defect held. A relaxation stops, often at its first step in the second functional, once it is predicted to gain under 4 meV more in the first or 8 meV in the second, and that gain is counted. One that runs out of steps may have up to 50 meV left. The size correction (after Kumagai and Oba) uses a static permittivity of 25 to 35 by axis. Of three sites it is on the one that is lowest at a charge of −1, by 0.24 and 0.92 eV in PBEsol. Its other charges were started only there, and on another site its levels may differ. Of the 24 sites that O has, only three were calculated.", "In such a compound of Nb, HSE06's gap may be too wide as well as too narrow, and the levels' depths err with it.", "The remaining notes are on the crystal's structure and ground state.", "In a wide-gap oxide of Ti, V, Nb, Ta, Mo or W, the gap in r²SCAN is typically 0 to 15% below the measured edge of absorption, by our tests."], "caution": "Some of these results are doubtful; see the notes after them.", "structure": {"cell": {"a": 7.866, "b": 7.887, "c": 7.921, "alpha": 71.33, "beta": 72.25, "gamma": 72.31}, "sites": [["Sc", "1a", 0, 0, 0], ["Sc", "1a", 0.02, 0.7955, 0.6767], ["Sc", "1a", 0.1776, 0.3567, 0.8835], ["Sc", "1a", 0.2123, 0.1602, 0.5556], ["Sc", "1a", 0.3159, 0.971, 0.2177], ["Sc", "1a", 0.4994, 0.4954, 0.4864], ["Sc", "1a", 0.5347, 0.2833, 0.176], ["Sc", "1a", 0.6789, 0.8613, 0.3817], ["Sc", "1a", 0.7099, 0.6495, 0.0634], ["Sc", "1a", 0.8231, 0.4649, 0.7112], ["Sc", "1a", 0.8914, 0.1789, 0.3511], ["Nb", "1a", 0.0995, 0.5815, 0.2858], ["Nb", "1a", 0.3928, 0.6759, 0.8419], ["Nb", "1a", 0.6062, 0.0791, 0.7762], ["O", "1a", 0.0194, 0.2416, 0.7842], ["O", "1a", 0.0208, 0.3498, 0.4033], ["O", "1a", 0.0982, 0.1642, 0.1095], ["O", "1a", 0.1123, 0.9897, 0.4583], ["O", "1a", 0.1904, 0.8041, 0.1544], ["O", "1a", 0.2032, 0.8935, 0.7818], ["O", "1a", 0.2502, 0.5063, 0.0333], ["O", "1a", 0.2794, 0.5882, 0.6887], ["O", "1a", 0.3298, 0.4332, 0.3643], ["O", "1a", 0.3787, 0.2137, 0.6912], ["O", "1a", 0.4371, 0.0641, 0.3713], ["O", "1a", 0.4749, 0.1511, 0.0073], ["O", "1a", 0.52, 0.7443, 0.285], ["O", "1a", 0.5157, 0.8382, 0.8952], ["O", "1a", 0.588, 0.6626, 0.6169], ["O", "1a", 0.6056, 0.4887, 0.9466], ["O", "1a", 0.6918, 0.3027, 0.6441], ["O", "1a", 0.6911, 0.4024, 0.2686], ["O", "1a", 0.742, 0.9841, 0.5552], ["O", "1a", 0.7774, 0.0793, 0.1919], ["O", "1a", 0.8303, 0.9384, 0.8685], ["O", "1a", 0.8809, 0.7072, 0.1903], ["O", "1a", 0.9333, 0.5636, 0.8676], ["O", "1a", 0.9698, 0.6586, 0.5079]], "relaxed_in": "r²SCAN", "starting_structure": "a calculated one from the Materials Project"}, "values": {"host_band_gap_eV": 4.8, "stable_charges": null, "transition_levels": [{"charges": "+3/+2", "above_valence_band_eV": 1.48, "below_conduction_band_eV": 3.32}, {"charges": "+2/-1", "above_valence_band_eV": null, "below_conduction_band_eV": null}]}, "ground_state": {"method": "r²SCAN", "program": "our DFT code", "energy_above_hull_meV_per_atom": 8, "magnetic_order": "none"}, "notes_on_the_results": {"notes": ["VASP then ran HSE06 on five of the defect's structures and on the perfect cell, with the atoms held. Those are the states that were stable in r²SCAN or might become so, and the hybrid hasn't tested any other charge. The valence-band top is the perfect cell's highest level, moved by r²SCAN's step from its k-point to the true top, and the gap of 4.8 eV is HSE06's by our DFT code.", "The study in r²SCAN has these doubts. The closed shell at a charge of +1 came out unstable beside a stable open one, from whose structure it wasn't started. So a lower form or spin of it may have been missed, and its energy and levels aren't settled. The hybrid ran only on its structures, so a level beside a charge of +1 isn't settled here either.", "As the Fermi level rises through the gap, the defect's charge seems to go from +3 to +2, then −1. (+3/+2) lies 1.48 eV above the valence-band top and 3.32 eV below the conduction-band bottom. (+2/−1) isn't settled, and came out 1.99 eV above the valence-band top and 2.81 eV below the conduction-band bottom. It takes more than one electron at once (negative U), and there the charge +1 lies 0.13 eV higher and 0 lies 0.44 eV higher.", "Counting from the valence-band top, the study from r²SCAN's energies, in the same gap, has (+3/+2) at 1.30 eV; (+2/−1) at 1.87 eV. Not all of that study's levels are settled.", "At a charge of −1, it has 1 Nb at 1.87 Å and 3 Sc at 2.10 to 2.22 Å, where O had 1 Nb at 1.97 Å and 3 Sc at 2.11 to 2.27 Å. At a charge of +2, with one unpaired electron and 61% of the atoms' spin on one N, it has 1 O at 1.35 Å, 1 Nb at 2.10 Å and 1 Sc at 2.25 Å, where O had 1 Nb at 1.97 Å and 3 Sc at 2.11 to 2.27 Å (of which 2 Sc are now 2.61 to 3.24 Å away), and lies 0.9 Å off the site. At a charge of +3, it has 2 O at 1.46 Å, 1 Nb at 2.04 Å and 1 Sc at 2.33 Å, where O had 1 Nb at 1.97 Å and 3 Sc at 2.11 to 2.27 Å (of which 2 Sc are now 2.95 to 3.49 Å away), and lies 1.3 Å off the site.", "At a charge of +3, HSE06 leaves a force of 0.9 eV/Å, net of any in the perfect cell, on an atom, so that state might gain up to some tenths of an eV by relaxing.", "No charge more positive than +3 was calculated, though it may reach one, so a level may be missing. Only the nearest neighbours are listed, so longer bonds may be left out."], "on_the_method": {"known_error": "Only two deep acceptors' levels were checked, which were 0.06 and 0.13 eV deeper than measured."}}, "run_times": {"this_property": ["Our DFT code, r²SCAN single point (38 atoms, 3×3×3 k-mesh): 71 s on 4 vCPUs (AMD EPYC).", "Our DFT code, HSE06 single point with band energies (38 atoms, 12 k-points, bands at 3 k-points): 5.1 min on 16 vCPUs (Intel Xeon).", "Our DFT code, r²SCAN single point with band energies (38 atoms, 60 k-points, bands at 4 k-points): 29 s on 16 vCPUs (AMD EPYC).", "Our DFT code, r²SCAN DFPT Γ-point phonons, permittivity and Born charges with their ground state (38 atoms, 3×3×3 k-mesh, further k-points of its own for the field's response): 4.9 min on 16 vCPUs (AMD EPYC).", "pydefect, finite-size charge corrections, 22 runs: 2 to 4 s each on 4 vCPUs (AMD EPYC), summing to 64 s.", "Its runs, timed or not, include those on the perfect crystal, and the semilocal search for the defect's structures."]}}